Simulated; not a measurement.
{"formula": "Ba2PmUO6", "space_group": "Fm-3m", "property": "magnetic ground state among collinear orders", "method": {"name": "r²SCAN+U (U = 1 eV on uranium)", "program": "our DFT code", "known_error": "On oxides and halides of Ce and uranium we have tested it on only two measured magnets, which are too few to give its error."}, "notes": ["The moments are spins alone, and a site's is that within a sphere whose radius is about 0.4 of its atom's shortest bond.", "Pm is calculated as trivalent, with its 4f electrons held in the core, so their moment and levels are left out. Its PAW file is pslibrary's, regenerated with an added f projector that was set by agreement with VASP.", "The moments on uranium are the spins alone, without the orbital moment, which opposes the spin and is usually as large or larger. The real moments on uranium, and their order, may be quite different, or they may vanish.", "The ground state's band edges weren't searched for again with spin–orbit coupling, so its gap with that may be too wide. VASP's runs for spin–orbit coupling didn't start from the ground state's filling of the orbitals, and with a U they may have ended in others.", "In our tests on UO₂, CeO₂ and CeF₃, the gap in r²SCAN+U was about 1 to 3 eV too narrow (against the measured gaps in Chen and Kaltsoyannis, J. Phys. Chem. C 126, 11426, 2022; Lukens et al., Chemical Science, 2023; and Itoh et al., Journal of Luminescence, 2009).", "With spin–orbit coupling a gap in r²SCAN+U is usually too narrow, so it needn't be nearer the real one than the gap without.", "The ground state's values with spin–orbit coupling are our DFT code's without it, plus the changes that VASP finds in r²SCAN+U, since our DFT code can't add it with our PAW files that hold 4f electrons in the core."], "caution": "Some of these results are doubtful; see the notes after them.", "values": {"magnetic_order_without_4f_moments": "antiferromagnetic", "kind_of_order_is_decided_in_this_method": true, "net_moment_without_4f_moments_μB_per_formula_unit": 0.0, "site_moments_without_4f_moments_μB": {"U": [0.89, -0.89]}, "with_spin_orbit": {"sizes_of_spin_moments_without_4f_moments_μB": {"U": 0.88}}, "without_it_on_the_same_k_points": {"sizes_of_spin_moments_without_4f_moments_μB": {"U": 0.91}}, "list_of_orders": [{"order": "the ground state's order (spins opposed in half of the U–U pairs at 6.29 Å)", "energy_meV_per_magnetic_atom": -0.7}, {"order": "spins opposed in 2/3 of the U–U pairs at 6.29 Å", "energy_meV_per_magnetic_atom": -0.1}, {"order": "parallel spins", "energy_meV_per_magnetic_atom": 0}, {"order": "no moments", "energy_meV_per_magnetic_atom": 852}]}, "structure": {"cell": {"a": 8.891}, "sites": [["Ba", "8c", 0.25, 0.25, 0.25], ["Pm", "4a", 0, 0, 0], ["U", "4b", 0.5, 0.5, 0.5], ["O", "24e", 0.259, 0, 0]], "relaxed_in": "r²SCAN+U (U = 1 eV on uranium)", "starting_structure": "a calculated one from the Alexandria database"}, "ground_state": {"method": "r²SCAN+U", "program": "our DFT code", "energy_above_hull_meV_per_atom": 0}, "notes_on_the_results": {"notes": ["The values with spin–orbit coupling rest on a further run, with no atom moved and the spins started along c. All the others leave it out. That run, and the one without it on the same k-points, are VASP's in r²SCAN+U, since our DFT code can't add it with our PAW files that hold 4f electrons in the core. VASP's hold them there too. A small change in an actinide's spin doesn't show that the coupling matters little.", "By their coarse meshes of k-points, the list's energies can be several meV off.", "Spins are opposed in half of the U–U pairs at 6.29 Å and in all at 8.89 Å. The spins form alternating (111) layers, 5.1 Å apart. With its spins parallel, the net moment is 1.00 μB per formula unit, which counts the spin outside the spheres too.", "This is the lowest state found from four collinear starts. The list's distances and energies, per U, are from rougher runs with fewer k-points, on the structure relaxed from parallel spins. With the full k-points, and relaxed only where that promised a gain, this state lies 0.7 meV per U below parallel spins. Relaxing this order promised next to no gain, so its structure is the one to which the parallel start relaxed. In the list, the state at +852 is a metal.", "The electrons with a U may settle in several states, and this is the lowest that a search found in this cell."]}}